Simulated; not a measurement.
{"formula": "TiMnC", "space_group": "P-62m", "property": "electric field gradients and quadrupole couplings", "method": {"name": "r²SCAN", "program": "dft", "known_error": "In our tests on 74 crystals, 83 quadrupole couplings of various elements lay typically 10% from the measured ones, and within 25% four times in five, though small ones can be far off."}, "notes": ["The gradients are for atoms at rest. Vzz is the tensor's principal value of largest size. A coupling is the size of eQVzz/h, for the isotope's tabulated quadrupole moment Q (Stone, IAEA, INDC(NDS)-0833, 2021). A site's number counts its element's sites in the structure's order."], "caution": "Some of these results are doubtful; see the notes after them.", "values": {"sites": {"Ti": {"Vzz_1e21_V_per_m2": 0.97, "asymmetry": 1.0, "isotope": "49Ti", "quadrupole_coupling_size_MHz": 5.8, "highest_NQR_line_MHz": 1.11}, "Mn": {"Vzz_1e21_V_per_m2": 4.89, "asymmetry": 0.15, "Vzz_axis": "along c", "isotope": "55Mn", "quadrupole_coupling_size_MHz": 39.0, "highest_NQR_line_MHz": 11.7}, "C1": {"Vzz_1e21_V_per_m2": -0.1, "asymmetry": 0.0}, "C2": {"Vzz_1e21_V_per_m2": -0.52, "asymmetry": 0.0}}}, "structure": {"cell": {"a": 5.829, "c": 2.926}, "sites": [["Ti", "3f", 0.4077, 0, 0], ["Mn", "3g", 0.7526, 0, 0.5], ["C", "1a", 0, 0, 0], ["C", "2d", "1/3", "2/3", 0.5]], "relaxed_in": "r²SCAN", "starting_structure": "a guess, made by putting other elements into a known structure and scaling its cell"}, "ground_state": {"method": "r²SCAN", "program": "dft", "energy_above_hull_meV_per_atom": 229, "magnetic_order": "none"}, "notes_on_the_results": {"notes": ["By Löwdin's projections, Mn's d orbitals hold 5.97 electrons, and dxy + dx²−y² − (dxz + dyz)/2 − dz² is +0.14, with z along the axis of Vzz. These counts move charge from anions to cations, so they compare only between sites with like neighbours, and to about 0.03 electron. A positive imbalance makes Vzz more positive, but uneven p orbitals, which aren't counted, often outweigh it.", "At Ti, C1 and C2, a coarser mesh of k-points may change the gradient by up to a quarter, or by 0.04 × 10²¹ V/m² where it is small.", "Where the asymmetry is near 1, Vzz's sign and axis say little.", "The remaining notes are on the crystal's structure and ground state.", "The crystal's relaxation moved far from the starting structure."]}, "run_times": {"this_property": ["r²SCAN single point with electric field gradients (9 atoms, 5,488 k-points): 19 s on 16 vCPUs (AMD EPYC).", "r²SCAN single point with electric field gradients (9 atoms, 2,662 k-points): 36 s on 4 vCPUs (AMD EPYC).", "r²SCAN single point (9 atoms, 1,377 k-points): 27 s on 4 vCPUs (AMD EPYC).", "Together these used 9.3 vCPU-minutes."]}}